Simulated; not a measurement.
{"formula": "Ni5Pt7", "space_group": "Pmm2", "property": "plasma frequency and Fermi velocity", "method": {"name": "r²SCAN", "program": "The DFT code and BoltzTraP2 26.3.1", "known_error": "In our tests on 28 metals, its plasma frequencies missed the measured ones by 13% in the median and were mostly too high, most of all in the magnets Fe and FeSn, at 1.7 and 2.6 times the measured."}, "notes": ["BoltzTraP2 interpolated the bands from 565 irreducible k-points. The sums over the Fermi surface are at 300 K, without spin–orbit coupling. The plasma frequency is Drude's, unscreened. All electrons are taken to have one mean free path λ, which isn't calculated. Correlations that make electrons heavier are left out.", "These are the figures of the magnetic order that is given, and can change much with that order.", "The remaining notes are on the crystal's structure and ground state.", "r²SCAN can give a metal moments that are too large, or that the real one lacks, and can choose the wrong order."], "values": {"plasma_frequency_eV": 5.29, "rms_fermi_velocity_1e5_m_per_s": 4.98, "resistivity_times_mean_free_path_1e-16_ohm_m2": 10.5, "lowest_plasma_frequency_eV": 3.89, "highest_plasma_frequency_eV": 6.8, "resistivity_times_mean_free_path_along_best_axis_1e-16_ohm_m2": 6.35, "resistivity_times_mean_free_path_along_worst_axis_1e-16_ohm_m2": 19.6, "spin_polarisation_of_current_percent": 39}, "structure": {"cell": {"a": 2.718, "b": 8.051, "c": 7.502}, "sites": [["Ni", "1a", 0, 0, 0], ["Ni", "2g", 0, 0.3278, 0.4874], ["Ni", "2h", 0.5, 0.1618, 0.2356], ["Pt", "1a", 0, 0, 0.4666], ["Pt", "1d", 0.5, 0.5, 0.262], ["Pt", "1d", 0.5, 0.5, 0.726], ["Pt", "2g", 0, 0.3216, 1.0023], ["Pt", "2h", 0.5, 0.1662, 0.7352]], "relaxed_in": "r²SCAN", "starting_structure": "a calculated one from the Alexandria database"}, "ground_state": {"method": "r²SCAN", "program": "dft", "energy_above_hull_meV_per_atom": 30, "magnetic_order": "ferromagnetic"}, "notes_on_the_results": {"notes": ["The plasma frequency is 6.80 eV along a, 4.74 along b and 3.89 along c, with a root mean square of 5.29.", "The resistivity times λ is 6.35 × 10⁻¹⁶ Ω m² along a, 13.1 along b and 19.6 along c, with a harmonic mean of 10.5.", "The mean plasma frequency is 4.41 eV for the majority spin and 2.91 eV for the minority spin, which add in squares. In these sums the two spins have 0.19 and 0.40 states per eV and atom, with root-mean-square velocities of 7.35 and 3.33 × 10⁵ m/s. With one relaxation time, the current's spin polarisation is 39%, in favour of the majority spin."]}, "run_times": {"this_property": ["r²SCAN single point with band energies, 6 runs (12 atoms, 560 k-points, spin-polarised): from 43 s (bands at 99 k-points) to 1.9 min (bands at 320 k-points) on 16 vCPUs (AMD EPYC), summing to 8.1 min.", "BoltzTraP2, band interpolation and Boltzmann transport, 3 runs (12 atoms): from 25 s (32 bands, 99 irreducible k-points) to 39 s (33 bands, 565 irreducible k-points) on 4 vCPUs (AMD EPYC), summing to 90 s.", "Together these used 2.3 vCPU-hours."]}}